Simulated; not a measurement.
{"material": "amorphous SiO₂/largely crystalline HfO₂ with an oxide layer of 75% Al and 25% Eu", "family": "dipole layers between amorphous silica and largely crystalline hafnia", "design": {"dopant": "Eu", "codopant": "Al", "share": 75}, "added_cations_1e14_per_cm2": {"Al": 5.44, "Eu": 1.81}, "method": "Learned potentials made this structure. NEP89 quenched the two films, and PET-MAD relaxed them, and then, with every mass set to 25 u, melted the middle of the stack at 5000 K, held it at 3200 K for 4.5 ps, cooled it to 1400 K in 9 ps and then to 100 K, and relaxed it. r²SCAN in VASP at 420 eV (PAW, Γ point, dipole correction) then relaxed it for up to 12 steps, towards 0.12 eV/Å. Atoms tagged 0 stayed where the potentials put them, and those tagged 2 moved as one body. A threshold shift is the vacuum step of a blank, which is the same stack with a layer of HfO₂, less this stack's. The learned potential is poor for open 4f shells, so it melted Y in place of Eu, and only the DFT relaxation tells the two apart. There Eu is trivalent, with its 4f electrons held in the core, so their levels are left out of the gap. Our DFT code has no PAW file of Eu, Gd or Yb with 4f in the core, so VASP calculated these cells. The undoped ones are our DFT code's.", "check_against_measurements": "This method missed its check: for six elements, differences between mean shifts were 0.32 V off, where 0.25 was allowed and predicting no change gives 0.44. That supports a large change's direction, and not its size. The other quantities are unchecked. Measured with Al alone, in other stacks: +40 mV for each 10¹⁴/cm² (Suarez-Segovia et al., IEEE Electron Device Letters), and +0.12 V for 0.56 nm of its oxide (Zheng et al., IEEE Transactions on Electron Devices, 2022). No measured shift was compared for Eu.", "limits": "There is no silicon channel, gate metal or fixed charge, and the layer was put at the interface by hand. The potentials have no explicit long-range electrostatics. PET-MAD's energies favour large dipoles more than r²SCAN's do, so it probably exaggerates differences between layers. The slab's free faces can set its gap. The melt's height is fixed by an assumed volume for each oxide, which the added thickness mostly repeats.", "note": "This is one small glass. Its step scatters from glass to glass by 0.6 to 1.2 V, depending on the layer, so only the mean of many is a prediction. A state's shares are of its weight inside VASP's PAW spheres, and another division would give other shares.", "zero_of_the_shifts": "The blank only adds HfO₂ to HfO₂, which should shift nothing, yet its vacuum step lies 0.26 ± 0.05 V from that of the stack with no layer, for an unknown cause. So the zero of these shifts is unsure by about that much, and those from the blank were mostly more negative than the measured ones.", "threshold_shift_of_all_cells_V": {"mean": 0.061, "standard_error": 0.088, "cells": 125, "mean_from_the_stack_with_no_layer": 0.329}, "r2SCAN": {"vacuum_step_hafnia_less_silica_eV": -2.716, "slab_gap_eV": 3.315, "highest_filled_state_shares": {"O": 0.92, "Si": 0.0, "Hf": 0.02, "Eu": 0.05, "Al": 0.0}, "lowest_empty_state_shares": {"O": 0.14, "Si": 0.0, "Hf": 0.86, "Eu": 0.0, "Al": 0.0}, "threshold_shift_V": 1.968, "largest_force_left_eV_per_angstrom": 0.246, "dopants": {"Al": {"effective_coordination_number": 4.47, "oxygen_bond_angstrom": 1.81, "share_of_its_oxygens_on_Si": 0.36, "share_of_its_oxygens_on_Hf": 0.68}, "Eu": {"effective_coordination_number": 4.74, "oxygen_bond_angstrom": 2.276, "share_of_its_oxygens_on_Si": 0.56, "share_of_its_oxygens_on_Hf": 0.44}}, "Si_O_Si_bridges": 42, "oxygens_on_one_Si": 12, "O_O_bonds": 0}, "structure_from_the_learned_potentials": {"cell_angstrom": [10.5, 10.5, 28.0], "elements": "O Si Si O Si Si O O O O O O O O Si Si O Si O O Si O Si O O O O O O O O O Si Si Si Si O Si O O O O O O O O O Si Si Si O O Si O Si Si Si O O Si O Si O O O O O O O O Si O O O O Hf O Hf Hf O O Hf O O Hf O O O O O O O O O Hf O O O O Hf Hf O Hf Hf Hf O O Hf O Hf O O Hf Hf Hf O Hf O Hf Hf O Hf O O O O O O O O O O O O Hf O O Hf O O Hf Hf O O O Eu O O O Al Eu O O O Al O Al O O Al Al Al O O", "tags": "00111101010010011110101010000111100000111001111110000100010111100000100121211221211121122222111212121221122221222221121211111112212111122221121211111111111111111111", "positions_angstrom": [[3.792, 8.636, 7.518], [7.759, 6.128, 5.784], [9.796, 1.131, 9.35], [4.775, 0.214, 12.484], [10.492, 8.723, 8.803], [0.832, 8.365, 11.728], [2.529, 9.743, 5.588], [4.159, 4.999, 9.716], [0.84, 8.974, 7.392], [9.579, 7.387, 8.767], [9.82, 1.981, 7.92], [0.315, 0.647, 5.9], [0.952, 8.505, 10.079], [5.934, 2.507, 5.494], [5.158, 8.145, 8.259], [2.573, 1.135, 15.29], [7.834, 3.83, 11.665], [3.141, 1.371, 8.91], [3.471, 2.379, 14.722], [5.305, 6.587, 7.876], [1.781, 0.698, 11.342], [7.894, 6.068, 7.396], [5.832, 7.2, 11.014], [7.062, 10.428, 5.448], [6.541, 3.291, 9.394], [6.581, 5.103, 5.336], [7.075, 1.338, 7.646], [5.059, 8.904, 5.211], [7.426, 7.683, 5.376], [5.301, 8.21, 9.839], [1.646, 7.061, 12.241], [6.081, 0.839, 10.179], [7.349, 4.435, 10.253], [0.003, 4.905, 5.923], [1.467, 10.311, 6.673], [2.9, 5.617, 5.718], [6.392, 8.9, 7.516], [5.436, 4.038, 5.802], [2.91, 4.445, 11.909], [6.753, 8.105, 11.982], [8.686, 1.723, 10.379], [0.161, 3.307, 5.77], [8.515, 2.015, 5.597], [6.548, 5.828, 10.527], [1.551, 9.82, 12.156], [2.84, 2.882, 9.499], [4.71, 2.736, 11.415], [8.298, 2.28, 11.881], [6.101, 1.77, 8.862], [7.073, 1.446, 6.028], [10.377, 5.223, 7.522], [4.625, 1.343, 8.226], [3.629, 8.592, 5.882], [8.738, 4.88, 9.543], [6.535, 8.962, 5.877], [9.963, 1.967, 6.3], [4.356, 5.309, 8.141], [1.844, 1.894, 12.523], [9.2, 5.596, 5.202], [3.654, 3.739, 10.632], [3.046, 0.512, 10.304], [5.567, 1.303, 11.658], [9.562, 10.062, 8.971], [1.372, 5.433, 5.25], [4.016, 4.548, 5.13], [2.956, 5.472, 7.343], [5.168, 4.098, 7.417], [2.117, 0.875, 7.747], [9.468, 2.155, 12.956], [3.246, 7.139, 5.31], [9.157, 5.873, 8.375], [0.627, 1.174, 10.285], [4.271, 7.438, 22.87], [9.371, 1.908, 17.436], [0.773, 10.252, 22.825], [6.016, 0.192, 18.81], [4.196, 9.144, 19.202], [0.773, 3.632, 21.335], [4.273, 8.884, 21.348], [5.346, 4.513, 16.832], [6.025, 5.047, 20.853], [2.586, 5.287, 18.827], [7.787, 9.254, 19.147], [6.103, 6.929, 14.369], [4.272, 3.632, 21.337], [6.968, 1.562, 12.464], [9.555, 9.484, 17.276], [6.025, 10.297, 20.863], [0.772, 4.998, 22.81], [7.77, 10.252, 22.824], [7.775, 4.999, 22.81], [2.523, 5.046, 20.854], [6.132, 6.891, 17.242], [10.208, 4.391, 16.82], [2.54, 10.482, 18.713], [7.77, 2.194, 22.866], [4.26, 6.461, 18.905], [7.77, 7.439, 22.868], [4.338, 3.881, 19.18], [6.022, 6.294, 22.44], [0.27, 5.517, 15.212], [4.27, 2.192, 22.868], [0.773, 8.886, 21.35], [9.509, 0.208, 18.838], [6.094, 5.404, 18.677], [2.523, 2.518, 21.052], [9.523, 7.771, 21.058], [7.772, 8.885, 21.349], [9.521, 10.298, 20.868], [7.753, 8.252, 17.177], [6.022, 7.771, 21.057], [2.522, 10.298, 20.865], [9.522, 6.293, 22.44], [9.521, 1.051, 22.449], [2.522, 6.294, 22.44], [0.747, 9.205, 19.277], [9.501, 5.397, 18.632], [0.772, 2.194, 22.864], [0.499, 8.109, 17.519], [6.022, 1.047, 22.446], [9.381, 6.847, 17.133], [0.795, 2.7, 17.413], [3.767, 7.503, 16.56], [4.224, 1.216, 18.875], [7.753, 1.24, 19.252], [5.887, 9.366, 17.343], [7.81, 6.403, 19.07], [9.521, 2.519, 21.054], [4.276, 10.25, 22.822], [0.886, 1.208, 18.811], [4.273, 4.998, 22.81], [0.936, 6.453, 18.674], [0.726, 3.89, 19.166], [2.702, 1.429, 16.956], [4.822, 6.12, 15.472], [9.523, 5.046, 20.852], [6.02, 2.519, 21.053], [7.771, 3.633, 21.335], [2.523, 7.772, 21.058], [2.527, 4.031, 17.241], [4.318, 2.802, 17.451], [2.522, 1.049, 22.447], [7.854, 8.722, 15.333], [0.772, 7.438, 22.869], [2.115, 9.293, 17.13], [5.069, 8.811, 13.35], [3.023, 10.146, 14.897], [6.193, 1.906, 17.363], [1.116, 3.976, 14.086], [2.644, 8.465, 15.51], [8.277, 7.603, 13.543], [3.446, 7.621, 14.145], [9.226, 5.823, 14.281], [4.509, 6.98, 11.916], [4.76, 7.99, 17.923], [0.966, 1.564, 15.202], [3.129, 6.349, 12.79], [1.162, 7.35, 15.676], [7.792, 3.961, 18.793], [2.857, 3.608, 13.545], [0.494, 2.333, 13.64], [7.775, 2.425, 17.956], [9.855, 8.347, 12.316], [3.592, 5.123, 14.161]]}, "structure_after_r2SCAN": {"cell_angstrom": [10.5, 10.5, 28.0], "elements": "O Si Si O Si Si O O O O O O O O Si Si O Si O O Si O Si O O O O O O O O O Si Si Si Si O Si O O O O O O O O O Si Si Si O O Si O Si Si Si O O Si O Si O O O O O O O O Si O O O O Hf O Hf Hf O O Hf O O Hf O O O O O O O O O Hf O O O O Hf Hf O Hf Hf Hf O O Hf O Hf O O Hf Hf Hf O Hf O Hf Hf O Hf O O O O O O O O O O O O Hf O O Hf O O Hf Hf O O O Eu O O O Al Eu O O O Al O Al O O Al Al Al O O", "tags": "00111101010010011110101010000111100000111001111110000100010111100000100121211221211121122222111212121221122221222221121211111112212111122221121211111111111111111111", "positions_angstrom": [[3.792, 8.636, 7.518], [7.759, 6.128, 5.784], [9.782, 1.116, 9.331], [4.782, 0.116, 12.51], [10.506, 8.704, 8.793], [0.897, 8.291, 11.667], [2.529, 9.743, 5.588], [4.172, 4.95, 9.707], [0.84, 8.974, 7.392], [9.575, 7.38, 8.788], [9.82, 1.981, 7.92], [0.315, 0.647, 5.9], [1.017, 8.46, 10.028], [5.934, 2.507, 5.494], [5.158, 8.145, 8.259], [2.526, 0.816, 15.108], [7.827, 3.821, 11.642], [3.146, 1.346, 8.884], [3.455, 2.096, 14.656], [5.305, 6.587, 7.876], [1.786, 0.62, 11.269], [7.894, 6.068, 7.396], [5.808, 7.167, 10.965], [7.062, 10.428, 5.448], [6.508, 3.268, 9.415], [6.581, 5.103, 5.336], [7.075, 1.338, 7.646], [5.059, 8.904, 5.211], [7.426, 7.683, 5.376], [5.261, 8.21, 9.838], [1.739, 7.032, 12.218], [6.041, 0.813, 10.178], [7.355, 4.421, 10.219], [0.003, 4.905, 5.923], [1.467, 10.311, 6.673], [2.9, 5.617, 5.718], [6.392, 8.9, 7.516], [5.436, 4.038, 5.802], [2.805, 4.384, 11.824], [6.748, 8.059, 11.935], [8.649, 1.704, 10.339], [0.161, 3.307, 5.77], [8.515, 2.015, 5.597], [6.59, 5.836, 10.453], [1.522, 9.778, 12.118], [2.812, 2.843, 9.464], [4.595, 2.659, 11.457], [8.249, 2.255, 11.836], [6.098, 1.75, 8.862], [7.073, 1.446, 6.028], [10.377, 5.223, 7.522], [4.625, 1.343, 8.226], [3.629, 8.592, 5.882], [8.753, 4.842, 9.521], [6.535, 8.962, 5.877], [9.963, 1.967, 6.3], [4.356, 5.309, 8.141], [1.892, 1.816, 12.457], [9.2, 5.596, 5.202], [3.612, 3.7, 10.59], [3.053, 0.449, 10.254], [5.514, 1.236, 11.662], [9.572, 10.038, 8.984], [1.372, 5.433, 5.25], [4.016, 4.548, 5.13], [2.956, 5.472, 7.343], [5.168, 4.098, 7.417], [2.117, 0.875, 7.747], [9.428, 2.047, 12.889], [3.246, 7.139, 5.31], [9.157, 5.873, 8.375], [0.613, 1.157, 10.278], [4.168, 7.067, 22.561], [9.283, 1.532, 17.184], [0.67, 9.881, 22.516], [5.902, -0.159, 18.509], [4.078, 8.789, 18.937], [0.67, 3.261, 21.026], [4.17, 8.513, 21.039], [5.27, 4.162, 16.615], [5.922, 4.676, 20.545], [2.552, 4.969, 18.532], [7.665, 8.861, 18.826], [6.186, 6.458, 14.218], [4.169, 3.26, 21.029], [6.909, 1.58, 12.44], [9.438, 9.11, 16.974], [5.922, 9.926, 20.555], [0.669, 4.627, 22.502], [7.667, 9.88, 22.516], [7.672, 4.628, 22.502], [2.42, 4.675, 20.546], [6.039, 6.555, 17.034], [10.07, 4.004, 16.598], [2.444, 10.155, 18.45], [7.667, 1.823, 22.557], [4.24, 6.088, 18.762], [7.667, 7.068, 22.56], [4.219, 3.513, 18.897], [5.918, 5.923, 22.132], [0.197, 5.228, 15.08], [4.167, 1.821, 22.56], [0.67, 8.515, 21.042], [9.41, -0.16, 18.536], [6.029, 5.022, 18.418], [2.42, 2.146, 20.744], [9.42, 7.4, 20.75], [7.669, 8.514, 21.04], [9.418, 9.927, 20.56], [7.637, 7.916, 16.87], [5.918, 7.4, 20.749], [2.419, 9.927, 20.557], [9.419, 5.922, 22.132], [9.418, 0.679, 22.141], [2.419, 5.922, 22.132], [0.614, 8.834, 18.988], [9.434, 5.021, 18.348], [0.669, 1.823, 22.556], [0.4, 7.764, 17.244], [5.919, 0.676, 22.138], [9.301, 6.492, 16.793], [0.695, 2.346, 17.181], [3.561, 7.018, 16.501], [4.136, 0.857, 18.594], [7.651, 0.839, 18.953], [5.727, 8.994, 17.064], [7.755, 6.006, 18.76], [9.418, 2.148, 20.746], [4.173, 9.879, 22.513], [0.768, 0.838, 18.561], [4.17, 4.626, 22.502], [0.85, 6.079, 18.35], [0.624, 3.526, 18.903], [2.587, 1.082, 16.773], [4.81, 5.802, 15.279], [9.42, 4.675, 20.544], [5.917, 2.147, 20.745], [7.668, 3.262, 21.027], [2.42, 7.401, 20.749], [2.418, 3.687, 16.995], [4.224, 2.454, 17.145], [2.419, 0.678, 22.139], [7.545, 8.544, 15.05], [0.669, 7.067, 22.56], [2.014, 8.963, 16.899], [5.262, 8.742, 13.513], [3.03, 9.829, 14.758], [6.09, 1.547, 17.093], [1.118, 3.722, 14.052], [2.616, 8.116, 15.358], [8.317, 7.31, 13.335], [3.608, 7.333, 14.114], [9.268, 5.45, 13.987], [4.543, 6.82, 11.865], [4.662, 7.592, 17.736], [0.92, 1.236, 15.002], [3.166, 6.153, 12.679], [1.081, 7.08, 15.399], [7.699, 3.556, 18.576], [2.828, 3.348, 13.398], [0.466, 2.141, 13.532], [7.68, 2.052, 17.678], [9.905, 8.221, 12.212], [3.602, 4.826, 14.021]]}, "run_times": ["melt and quench of 2 cells with the learned potential PET-MAD, 64 runs (164 atoms): 3,118 to 6,490 s each on 4 vCPUs (AMD EPYC).", "r²SCAN relaxation in VASP, 128 runs (164 atoms): 824 to 10,440 s each on 16 vCPUs (AMD EPYC, Intel Xeon).", "HSE06 single point in VASP, 4 runs (164 atoms): 1,146 to 2,116 s each on 16 vCPUs (AMD EPYC)."]}